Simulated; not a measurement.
{"title": "A matched pair for the selective deposition of Si: SiHCl₃, with no inhibitor, on bare Si and on Al₂O₃", "precursor": "SiHCl₃ [trichlorosilane]", "series": ["Selective deposition: each precursor, with no inhibitor, on two surfaces. The first is bare Si(100), with buckled dimers (p(2×2)), and the second is amorphous Al₂O₃ with 7.2 OH per nm²", "Selective deposition: SiHCl₃ [trichlorosilane], with no inhibitor, on two surfaces. The first is bare Si(100), with buckled dimers (p(2×2)), and the second is each member in turn"], "method": "Plane-wave PAW DFT, on periodic slabs. Learned potentials quenched any glass and proposed the poses and paths, and r²SCAN+rVV10 refined the lowest, so it gives the structures, bond lengths and charges. The other functionals' energies are single points on those structures, with hybrids only where the slab has a gap. A lower pose or path may exist, and only a few sorts of first reaction were searched.", "known_errors": "Such calculations failed our test of whether they predict a measured selectivity. A kinetic rule, which we fixed beforehand, turned their energies into a call of growth on one surface, on the other, or with no selectivity. It was right for 22 of 50 published cases (44%), where always saying “no selectivity” is right for 25. Of the 25 selective cases it got 6 and had 3 backwards, and it called 9 of the other 25 selective. Where all the functionals agreed it was right for 19 of 38. On 24 further cases it got 11, as does that same guess. This tests the slabs, the energies and that rule together, and says nothing of any one energy's accuracy. The simpler comparisons of rates that are given here weren't tested themselves, and neither they nor the methods' agreement should be read as a forecast of whether or where a film grows. Each surface is one small, ideal patch, which is taken to stay as it is. A rate is that of the most reactive site that was found, however scarce, so a face with few such sites can seem as reactive as one with many. Steps, grain boundaries, dirt, later reactions, the precursor's decomposition in the gas and the growth of nuclei are left out, so a ratio of first steps' rates isn't a film's selectivity. This method's transition states missed our check against measurements: r²SCAN+rVV10 put 18 of 19, mostly of small molecules on silicon and metals, lower against the gas than experiments do, and was off by 0.38 eV on average (76% of their mean size, or 3.7 decades in a rate at 250 °C), and rev-vdW-DF2 by 0.30 eV (59%). A second check judged r²SCAN+rVV10's mean errors by pass marks that we fixed beforehand. Its measurements are mostly of small molecules, and its desorptions mostly of weakly bound ones, near 200 K. The 55 free-energy barriers to desorption from metals were 22% off, mostly too high, which passes, but is no better than guessing one value for all (rev-vdW-DF2 was 30% off, mostly too low, and misses). Without Au and Ag r²SCAN+rVV10's error is 32%, which would miss. The 31 on bare oxides and graphite were 18% off, which passes (rev-vdW-DF2 was 29% off, and misses). The 20 prefactors of desorption were 1.5 decades off, mostly too high, which only just passes, but is no better than guessing one value for all. The 16 free-energy barriers to a first reaction on metals were 26% off, mostly too low, which misses (rev-vdW-DF2 was 26% off, mostly too low, and misses). The 14 free-energy barriers to a layer's decomposition on metals were 51% off, mostly too high, which misses, and is no better than guessing one value for all (rev-vdW-DF2 was 50% off, and misses). The worst was four times too high, in a perfect layer that left its fragments no free site, and 3 more layers gave no value. The 10 chances that a precursor reacts at a collision were 4.2 decades off, too high in 8, which misses, and is no better than guessing one value for all (rev-vdW-DF2 was 4.0 decades off, too high in 8, and misses). About half of those references are our estimates from the dose that saturates a face, whereas the calculation is for its best site. The 12 chances that H₂ or CH₄ reacts at a collision with a metal were 1.6 decades off, too high in 12, which passes (rev-vdW-DF2 was 1.0 decades off, too high in 10, and passes). The 43 full layers' densities were 27% off, which misses. On metals the outcome was right for 42 of 43 molecules that react on heating, and 18 of 27 that leave whole, which misses. Another 5 of its slowest cases hadn't ended. No rate was checked for a precursor of Mo, Ru or Hf, on a native oxide, or for any precursor on a layer. The Al₂O₃ slab isn't in its lowest form. The values here count from the slab as it was prepared, unless they say otherwise.", "definitions": "Energies are electronic ones, in eV, with no zero-point term. A binding energy, a top and a reaction energy count from the surface and the molecule apart, and are negative where they lie lower. A reaction's top is its highest saddle, or what stands in for one, and its products may lie higher still. Its barrier is that top above the whole molecule's bound state, as it's given. No barrier was searched between that state and the gas or a path's start, so the desorption barrier is taken as the binding's size. A reaction's values are those of the site where its path was followed, and its product may lie lower at another. A table of the fastest reaction's rates takes each method's own fastest at each temperature. A star marks what is bound to the surface, and ·H a molecule or ligand that has taken up a hydrogen.", "rates": {"about": "Rates are by transition-state theory, from each named method's energies on r²SCAN+rVV10's structures, with a value for each temperature. The spread is the range of the methods' logarithms. rev-vdW-DF2 and optB88-vdW are close kin, so their agreement shows little. Gases are ideal, with their translation, rigid rotation, symmetry number and spin. Calculated vibrations are r²SCAN+rVV10's harmonic ones, of the whole molecule and of the surface's light atoms that it engages. A small imaginary one counts as real, and any under 50 cm⁻¹ is raised to that. Estimated vibrations come from a rule of ours, which turns a gas's rigid motions into soft vibrations and is fitted to calculated ones, so their prefactors are only typical ones. On 919 calculated states, most of them outside that fit, it misses the free energy's thermal part by 12% on average (about 13-fold in a rate at 280 °C), and by far more with bulky ligands, so it's shifted to match a like calculated state where there is one. Every site is taken to cover 0.2 nm², to match the calculated one, to ignore its neighbours and to trap each molecule that strikes it while it's empty. Desorption follows from that by detailed balance. “At once” marks a constant over kT/h, about 10¹³ s⁻¹, where this theory fails and no spread is given. A reaction's rate is how fast an unreacted site is converted for good, if that were its only reaction. A product can fall back until its by-product leaves, or until a further step uses it up, which is assumed to take a second. Only the time that a site spends unreacted is counted, so a rate can exceed that step's. The rate includes the wait for a molecule, so it can't exceed the collisions, and methods that all reach that limit may still differ on the barrier. Tunnelling, other conformers and a weakly bound molecule's free gliding are left out, so the spread isn't the whole error. These are single steps on an ideal face, and not rates of growth.", "celsius": [400, 500, 600], "pressures_Pa": {"precursor": 10}}, "surfaces": {"bare Si": {"is": "bare Si(100), with buckled dimers (p(2×2))", "note": "The p(2×2) buckling stands in for the real face's closely related c(4×2).", "slab's_band_edges_from_the_vacuum_eV": {"r²SCAN+rVV10": {"highest_filled": -5.35, "lowest_empty": -4.9}, "HSE06-D3(BJ)": {"highest_filled": -5.51, "lowest_empty": -4.7}}}, "Al₂O₃": {"is": "amorphous Al₂O₃ with 7.2 OH per nm²", "note": "This is one patch of 1.1 nm² of one glass, whose sites differ from each other and from other patches'.", "slab's_band_edges_from_the_vacuum_eV": {"r²SCAN+rVV10": {"highest_filled": -6.72, "lowest_empty": -2.14}, "HSE06-D3(BJ)": {"highest_filled": -7.6, "lowest_empty": -1.92}}}}, "precursor_on_the_clean_surfaces": {"bare Si": {"cell": "1.18 nm², 72 atoms before the gas, 2×2 k-points and 510 eV", "doubts": ["Scissions were searched for within a row of dimers. One across the trough between two rows is given only if a pose fell that way, and its top might be lower, as one molecule's was by 0.25 eV."], "whole_molecule": {"held_by": "no bond or hydrogen bond, going by distances", "shortest_distances_Å": {"its Cl to the face's Si": 3.05}, "binding_energy_eV": {"r²SCAN+rVV10": -0.42, "rev-vdW-DF2": -0.43, "optB88-vdW": -0.54, "HSE06-D3(BJ)": -0.61, "spread": "0.19 eV (45%)"}, "vibrations": "calculated", "desorption": {"log10_rate_constant_per_second": {"r²SCAN+rVV10": ["at once", "at once", "at once"], "rev-vdW-DF2": ["at once", "at once", "at once"], "optB88-vdW": [12.6, 13.0, 13.2], "HSE06-D3(BJ)": [12.0, 12.5, 12.8]}}}, "fastest_reaction_by_r²SCAN+rVV10_at_500_C": {"equation": "SiHCl₃ → SiHCl₂* + Cl* (one of its paths)", "sort": "scission of its Si–Cl bond", "lengths_at_its_top_Å": {"Si–Cl, parting": 2.16, "Si–Si, forming": 3.04, "Cl–Si, forming": 2.39}, "reaction_energy_eV": {"r²SCAN+rVV10": -2.45, "rev-vdW-DF2": -2.3, "optB88-vdW": -2.45, "HSE06-D3(BJ)": -2.66, "spread": "0.36 eV (15%)"}, "vibrations": "calculated", "log10_prefactor_per_second_at_500_C": 11.8}, "other_reactions": [{"equation": "SiHCl₃ → SiHCl₂* + Cl* (one of its paths)", "r²SCAN+rVV10": {"reaction_energy_eV": -2.43}}]}, "Al₂O₃": {"cell": "1.11 nm², 111 atoms before the gas, 1×1 k-points and 540 eV", "doubts": ["Some of these results are doubtful; see the notes after them."], "whole_molecule": {"held_by": "1 bond between its Si and the face's O and 2 hydrogen bonds between its Cl and the face's H", "shortest_distances_Å": {"its Si to the face's O": 1.85, "its Cl to the face's H": 2.17}, "its_most_stretched_bond": "Si–Cl, by 12%", "bader_charge_of_the_bound_molecule_e": 0.01, "binding_energy_eV": {"r²SCAN+rVV10": -1.03, "rev-vdW-DF2": -0.85, "optB88-vdW": -1.01, "HSE06-D3(BJ)": -1.19, "ωB97M-V": -1.08, "spread": "0.34 eV (33%)"}, "vibrations": "calculated", "desorption": {"log10_prefactor_per_second_at_500_C": 17.2, "log10_rate_constant_per_second": {"rev-vdW-DF2": [12.2, 12.9, "at once"], "optB88-vdW": [11.1, 11.9, 12.5], "HSE06-D3(BJ)": [9.7, 10.7, 11.4], "ωB97M-V": [10.5, 11.4, 12.1]}}}, "fastest_reaction_by_r²SCAN+rVV10_at_500_C": {"equation": "O–H* + SiHCl₃ → O–SiHCl₂* + HCl", "sort": "exchange of its Cl with the face's O–H", "lengths_at_its_top_Å": {"O–H, parting": 1.01, "Si–Cl, parting": 2.62, "H–Cl, forming": 2.01, "Si–O, forming": 1.7}, "desorption_barrier_of_the_by_product_eV": {"r²SCAN+rVV10": 0.45, "rev-vdW-DF2": 0.38, "optB88-vdW": 0.46, "HSE06-D3(BJ)": 0.44, "ωB97M-V": 0.44, "spread": "0.08 eV (18%)"}, "vibrations": "calculated", "log10_prefactor_per_second_at_500_C": 12.9}, "other_reactions": [{"equation": "SiHCl₃ → SiHCl₂* + Cl*, with one of the face's OH pulled off it and onto the Si, so that the unit has no bond to the face", "doubts": ["Some of these results are doubtful; see the notes after them."], "r²SCAN+rVV10": {"reaction_energy_eV": -1.16}, "notes_on_the_results": {"doubts": ["At 500 °C its product mostly falls back.", "Its product is a neutral SiH₂OCl₂ with no bond to the face, which could desorb. That wasn't calculated, so its rate isn't that of anything's staying, and leaves out any escape before that product falls back."]}}, {"equation": "O–H* + SiHCl₃ → O–SiCl₃* + H₂"}], "notes_on_the_results": {"doubts": ["One of the face's protons moved to, or well towards, another atom under the bound molecule. The binding includes that, and no barrier to it was searched for."]}}}, "comparison": {"about": "These are calculated steps on ideal slabs, and no forecast of whether or where a film grows, even where the methods agree. A rule that we built on such steps called 22 of 50 published cases of selective deposition rightly (44%), where always saying “no selectivity” gets 25. What follows comes from the same states as the rates above. The precursor's uptake is how often an empty site gains it for at least a second. Where the bound molecule stays that long, every collision is assumed to count, less any that a calculated saddle before that state turns back. Otherwise it's the collisions times the chance of its likeliest reaction that leaves its central atom there. It has a range where a product can fall back or carry that atom off, or where the whole molecule, if it ignored its neighbours, would fill most sites but leaves within a second, as the further step that uses that state up takes a second or no time. Where r²SCAN+rVV10 has a by-product leave within that second, its calculated exit is the further step, and gives no range.", "log10_of_the_precursor's_uptake_on_bare Si_over_that_on_Al₂O₃": {"rev-vdW-DF2": [-2.4, -2.1, -2.4], "optB88-vdW": [-2.5, -2.5, -2.6], "HSE06-D3(BJ)": [-1.5, -1.7, -2.0]}, "at_500_C": "By r²SCAN+rVV10, on bare Si the precursor is taken up by reacting (SiHCl₃ → SiHCl₂* + Cl* (one of its paths)), at about 10^1 s⁻¹. On Al₂O₃ the precursor is taken up by reacting (O–H* + SiHCl₃ → O–SiHCl₂* + HCl), at about 10^4 s⁻¹. On Al₂O₃ part of that reaction's way has no calculated top, so the rate may be too high. Its calculated uptake is at least tenfold faster on Al₂O₃ by all 4 methods. It's over 1 s⁻¹ on both by all 4 methods."}, "run_times": {"about": "Measured hours of all the calculations that this pair draws on, most of which other records share. A card is a GPU.", "programs": ["dft", "dft", "PET-MAD-S 1.6.0", "simple-dftd3 1.7"], "r²SCAN+rVV10": {"core_hours": 147.07}, "rev-vdW-DF2": {"core_hours": 8.43}, "optB88-vdW": {"core_hours": 8.17}, "HSE06-D3(BJ)": {"core_hours": 39.7}, "ωB97M-V": {"core_hours": 102.76, "card_hours": 0.01}, "searches, and other runs": {"core_hours": 133.93, "card_hours": 0.15}}}